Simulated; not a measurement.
{"formula": "Mn5O8", "space_group": "C2/m", "property": "surface energy and band edges", "of": {"face": "(1 0 0)", "termination": "Mn, with 4 O at 1.10 Å beneath it as cut"}, "method": {"name": "r²SCAN+U (U = 1.7 eV on Mn) on a slab, with HSE06 for the band edges that are marked so", "program": "dft", "known_error": "Magnets with a gap are untested, and on ten faces of other crystals ionisation energies were on average 0.8 eV too low in r²SCAN and 0.4 eV off in HSE06, and up to 1.7 and 1.1 too low. No slab in those tests had a U."}, "notes": ["The slab was started in the crystal's magnetic order, and no other was tried at the face.", "The moments are sizes, for each element's outermost atoms, however deep those lie. Each is within a sphere whose radius is about 0.4 of its atom's shortest bond, so a change in that bond at the face changes the value by that alone.", "The cut breaks 21.5 Mn–O (2.27 to 2.31 Å) bonds per nm², for the two new faces together.", "With a U, the d or f electrons at a face may have several states, and no other was sought.", "The slab is bare and stoichiometric. A learned potential (PET-OMat) chose its cut and starting positions, from which r²SCAN+U relaxed it, with its middle held. A reconstruction may have been missed.", "The remaining notes are on the crystal's structure and ground state.", "In our tests on oxides, the gap in r²SCAN with a U missed measured ones by 0.5 eV on average, and was about as often too wide as too narrow.", "r²SCAN+U can choose the wrong magnetic order, or give one to a crystal that really has none."], "values": {"surface_energy_J_per_m2": 0.87, "ionisation_energy_eV": 4.77, "electron_affinity_eV": 3.24, "ionisation_energy_hse06_eV": 5.27, "electron_affinity_hse06_eV": 2.82, "gap_at_face_eV": 1.53, "tensile_surface_stress_averaged_over_directions_N_per_m": -2.0, "outer_atoms_move_out_from_slab_middle_A": {"Mn": -0.51}, "moment_within_spheres_of_topmost_atoms_μB": {"Mn": 3.81}, "their_moment_within_spheres_in_the_crystal_μB": {"Mn": 4.11}}, "structure": {"cell": {"a": 10.358, "b": 5.731, "c": 4.876, "beta": 109.28}, "sites": [["Mn", "2a", 0, 0, 0], ["Mn", "4h", 0, 0.2595, 0.5], ["Mn", "4i", 0.2809, 0, 0.8439], ["O", "4i", 0.1026, 0, 0.4073], ["O", "4i", 0.3944, 0, 0.5643], ["O", "8j", 0.1097, 0.2252, 0.8942]], "relaxed_in": "r²SCAN+U (U = 1.7 eV on Mn)", "starting_structure": "a measured one from the Crystallography Open Database", "slab": {"atoms": 78, "thickness_A": 29.3, "surface_cell": {"a": 4.88, "b": 5.73, "gamma": 90.0}}}, "ground_state": {"method": "r²SCAN+U", "program": "dft", "energy_above_hull_meV_per_atom": 0, "magnetic_order": "antiferromagnetic", "kind_of_order_is_decided_in_this_method": false}, "run_times": {"this_property": ["The learned potential PET-OMat, first guess at the structure, which DFT may not use (26 atoms): 8 s on 4 vCPUs (Intel Xeon).", "The learned potential PET-OMat, screening and relaxations of candidate slabs, 5 runs: from 68 s (at most 96 atoms, 1 face) to 6.2 min (at most 200 atoms, 7 faces) on 16 vCPUs, summing to 16 min.", "r²SCAN+U relaxation in a fixed cell, 6 runs (spin-polarised, cell with vacuum): from 47 s (52 atoms, 12 k-points, 4 steps) to 8.8 min (130 atoms, 12 k-points, 6 steps) on 16 vCPUs (AMD EPYC), summing to 19 min.", "r²SCAN+U single point, 12 runs (spin-polarised): from 10 s (26 atoms, 60 k-points) to 5.0 min (130 atoms, 15 k-points, cell with vacuum) on 16 vCPUs (AMD EPYC), summing to 16 min.", "r²SCAN+U single point with band energies, 3 runs (spin-polarised, cell with vacuum): from 4.5 min (78 atoms, 20 k-points, bands at 28 k-points) to 11 min (130 atoms, 15 k-points, bands at 18 k-points) on 16 vCPUs (AMD EPYC), summing to 21 min.", "r²SCAN+U single point with band energies (26 atoms, 30 k-points, bands at 1 k-point, spin-polarised): 17 s on 4 vCPUs (AMD EPYC).", "HSE06 single point with band energies (26 atoms, 30 k-points, bands at 8 k-points, spin-polarised): 62 s on 16 vCPUs (AMD EPYC).", "HSE06 single point (52 atoms, 9 k-points, spin-polarised, cell with vacuum): 40 min on 16 vCPUs (AMD EPYC).", "HSE06 single point, 2 runs (78 atoms, 6 k-points, spin-polarised, cell with vacuum): 72 to 95 min each on 32 vCPUs (AMD EPYC).", "Together these used 119 vCPU-hours.", "These runs were for 3 cuts of its faces together."]}}